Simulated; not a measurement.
{"formula": "BaHI3O9", "space_group": "P2_1/c", "property": "point defect", "of": {"defect": "F on O's site", "site": ["O", "4e", 0.3375, 0.7019, 0.7367]}, "method": {"name": "r²SCAN supercell at one k-point, searched from several starting structures in PBEsol, corrected for its size, and set against HSE06's band edges", "program": "VASP 6.6.1, with our DFT code for the band edges and the permittivity, and pydefect 0.10.1 for the correction"}, "notes": ["The remaining notes are on the crystal's structure and ground state.", "The gap in r²SCAN is typically 20 to 30% too narrow, by our tests.", "With spin–orbit coupling a gap in r²SCAN is usually too narrow, so it needn't be nearer the real one than the gap without."], "caution": "Some of these results are doubtful; see the notes after them.", "values": {"host_band_gap_eV": 4.74, "stable_charges": [1, -1], "transition_levels": [{"charges": "+1/-1", "above_valence_band_eV": 2.69, "below_conduction_band_eV": 2.05}], "formation_energy_with_fermi_level_at_valence_band_top_eV": {"+1": -1.36, "0": 1.57, "-1": 4.02}, "formation_energy_with_fermi_level_in_mid_gap_eV": 1.01, "growth_for_these_energies": {"chemical_potentials_from_elements_at_0_K_eV": {"F": -2.12, "O": 0.0}, "in_equilibrium_with": ["solid H₂O from the Materials Project", "solid Ba(IO₃)₂ from the Materials Project", "solid BaI₂O₅F₂ (structure by analogy)"]}, "capture_of_a_carrier": {"charge_before": -1, "captures": "hole", "zero_phonon_line_eV": 2.45, "relaxation_energy_eV": 1.03, "mean_phonon_energy_meV": null, "huang_rhys_factor": null, "classical_barrier_to_nonradiative_capture_eV": null, "emission_peak_if_radiative_eV": 1.42, "emission_width_at_300_K_eV": 0.63}}, "structure": {"cell": {"a": 7.793, "b": 8.038, "c": 13.849, "beta": 92.76}, "sites": [["Ba", "4e", 0.1513, 0.2041, 0.001], ["H", "4e", 0.2817, 0.6635, 0.6759], ["I", "4e", 0.0299, 0.5095, 0.2318], ["I", "4e", 0.3219, 0.6696, 0.9667], ["I", "4e", 0.4335, 0.2054, 0.2715], ["O", "4e", 0.0071, 0.1889, 0.6701], ["O", "4e", 0.0527, 0.5469, 0.6526], ["O", "4e", 0.1623, 0.1031, 0.3287], ["O", "4e", 0.1804, 0.5526, 0.0415], ["O", "4e", 0.2329, 0.6277, 0.4874], ["O", "4e", 0.3375, 0.7019, 0.7367], ["O", "4e", 0.3378, 0.1005, 0.8045], ["O", "4e", 0.4031, 0.2152, 0.1421], ["O", "4e", 0.485, 0.1758, 0.4524]], "relaxed_in": "r²SCAN", "starting_structure": "a measured one from the Crystallography Open Database"}, "ground_state": {"method": "r²SCAN", "program": "our DFT code", "energy_above_hull_meV_per_atom": 0, "magnetic_order": "none"}, "notes_on_the_results": {"notes": ["Charges from +1 to −1 were calculated, in a supercell of 112 atoms whose images lie 11.2 Å apart. There, at one mean-value k-point, away from Γ, VASP relaxed 14 defect structures with PBEsol, and then, with r²SCAN, the best at each charge that the defect held. A relaxation stops, often at its first step in the second functional, once it is predicted to gain under 4 meV more in the first or 8 meV in the second, and that gain is counted. One that runs out of steps may have up to 50 meV left. The size correction (after Kumagai and Oba) uses a static permittivity of 9.0 to 11.4 by axis. Of three sites it is on the one that is lowest at a charge of +1, by 0.08 and 0.15 eV in PBEsol. Its other charges were started only there, and on another site its levels may differ. Of the nine sites that O has, only three were calculated.", "Aligned by the mean electrostatic potential, HSE06's valence-band top lies 0.58 eV below r²SCAN's, and its conduction-band bottom 0.32 eV above r²SCAN's, whose gap is 3.84 eV with the supercell's settings. These values leave out spin–orbit coupling, which narrows the ground state's gap by 0.11 eV. Unless it is said below, a deep level stays put while those edges move, so its depth changes by that edge's shift.", "The level (+1/−1) takes more than one electron at once (negative U), and there the charge 0 lies 0.24 eV higher.", "At a charge of +1, it has 1 H at 1.67 Å and 1 I at 2.06 Å, where O had 1 H at 0.98 Å and 1 I at 1.94 Å, and one H atom has moved 1.0 Å away from the defect's site. At a charge of −1, it has 1 H at 1.04 Å, where O had 1 H at 0.98 Å, and lies 2.1 Å off the site, and one H atom has moved 1.2 Å away from the defect's site.", "By these energies the crystal can't form from H₂, I₂ and O₂ at 1000 K and 1 bar (−0.71 eV for H, −1.06 eV for I and −1.10 eV for O), so the growth that needs the least of those gases is taken, whether or not it is the best.", "At a charge of −1 the defect can capture a hole from the valence-band top, which frees 2.45 eV. The atoms then rearrange, by 11.9 amu^½ Å in mass-weighted distance, and give 1.03 eV to phonons, so the emission peaks at 1.42 eV. Of that relaxation, 0.28 eV is the correction for the cell's size, mostly for the ions' polarisation beyond it. The motion and its forces are only those within the cell. An atom moves by 1.5 Å or more, so that distance is too long if a like site lies nearer. By the forces that set off that motion, the phonons' mean energy is 52 meV, and so the Huang–Rhys factor is 20. That makes the band 0.55 eV wide at half its height in the cold, and 0.63 eV at 300 K. The two states' parabolas cross 0.49 eV up, which is the classical barrier to capture without light. Any error in HSE06's gap passes into these energies. This capture is at the level (0/−1), 2.45 eV above the valence-band top and 2.29 eV below the conduction-band bottom. That isn't among the levels above, since the state at a charge of 0 misses being stable by 0.24 eV where it comes nearest. In that state, with one unpaired electron and 48% of the atoms' spin on one I, it has 1 H at 1.11 Å, where O had 1 H at 0.98 Å, and lies 0.6 Å off the site, and one H atom has moved 0.9 Å away from the defect's site. One pair of parabolas doesn't describe so long a move, so the phonons' energy, the Huang–Rhys factor and the barrier can't be trusted. The hole is taken from its band's edge, though by this method it first traps itself in this crystal, by 0.67 eV, which would lower the zero-phonon line by as much. In our tests in GaN, this method's emission peaks were 0.15 to 0.9 eV too low.", "With the Fermi level less than 1.36 eV above the valence-band top, or less than 0.72 eV below the conduction-band bottom, its energy is below zero, so it would form until it had pushed the Fermi level back.", "At a charge of −1 it has moved so far that it is really an interstitial beside a vacancy. Only the nearest neighbours are listed, so longer bonds may be left out. HSE06 often makes so wide a gap too narrow, by a few tenths of an eV or, in the widest, by over 2 eV, so levels may lie further from one edge or both than is given, and one just inside the true gap may be missed. The edges' error also passes into the formation energies of charged states, and of those with a shallow or localised carrier.", "The remaining notes are on the crystal's structure and ground state.", "The ground state's band edges weren't searched for again with spin–orbit coupling, so its gap with that may be too wide."], "on_the_method": {"known_error": "Twenty donors' levels were 0.15 eV from measured ones on average, but the seven deeper than 0.1 eV were 0.4 off and the worst 1.4; formation energies were 0.5 eV off for Schottky and Frenkel pairs, nearly all in halides, and a like calculation of neutral oxygen vacancies was 0.8 eV off."}}, "run_times": {"this_property": ["Our DFT code, r²SCAN single point (56 atoms, 12 k-points): 9 s on 16 vCPUs (AMD EPYC).", "Our DFT code, HSE06 single point with band energies (56 atoms, 8 k-points, bands at 2 k-points): 4.8 min on 32 vCPUs (AMD EPYC).", "Our DFT code, r²SCAN single point with band energies (56 atoms, 24 k-points, bands at 4 k-points): 20 s on 16 vCPUs (AMD EPYC).", "Our DFT code, r²SCAN DFPT Γ-point phonons, permittivity and Born charges with their ground state (56 atoms, 12 k-points, further k-points of its own for the field's response): 9.4 min on 16 vCPUs (Intel Xeon).", "pydefect, finite-size charge corrections, 13 runs: 2 s each on 4 vCPUs (Intel Xeon), summing to 26 s.", "Its runs, timed or not, include those on the perfect crystal, and any on an element, but not those behind its hull of competing phases."]}}